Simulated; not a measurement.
{"formula": "MgH10As4O16", "space_group": "P-1", "property": "refractive index and optical absorption", "method": {"name": "r²SCAN+rVV10 by independent particles, moved to HSE06's gap, without excitons, local fields, phonons or spin–orbit coupling", "program": "dft", "known_error": "In our tests on 54 crystals with direct gaps over 1.2 eV, it missed the refractive index measured below the gap by 3% on average, while Abbe numbers were about a quarter too high, and absorption near the edge was often only half the measured."}, "notes": ["Local fields would lower the index and the absorption most for light polarised perpendicular to its chains.", "The onsets share the error of HSE06's gap. In our tests on 19 crystals other than halides to which it gave over 6 eV, HSE06 missed the measured gap, mostly an edge of absorption, by 0.65 eV on average, and was usually too narrow.", "The remaining notes are on the crystal's structure and ground state.", "The gap in r²SCAN+rVV10 is typically 20 to 30% too narrow, by our tests."], "structure": {"cell": {"a": 5.435, "b": 7.276, "c": 8.24, "alpha": 99.81, "beta": 99.02, "gamma": 92.8}, "sites": [["Mg", "1a", 0, 0, 0], ["H", "2i", 0.0072, 0.3637, 0.2382], ["H", "2i", 0.2122, 0.137, 0.5597], ["H", "2i", 0.3517, 0.3232, 0.9556], ["H", "2i", 0.3851, 0.907, 0.2694], ["H", "2i", 0.4159, 0.4217, 0.3571], ["As", "2i", 0.0413, 0.3226, 0.7439], ["As", "2i", 0.4218, 0.8292, 0.7764], ["O", "2i", 0.0899, 0.2308, 0.546], ["O", "2i", 0.138, 0.8157, 0.8258], ["O", "2i", 0.1156, 0.8322, 0.1779], ["O", "2i", 0.1205, 0.4878, 0.2787], ["O", "2i", 0.3195, 0.405, 0.8688], ["O", "2i", 0.3399, 0.1597, 0.0675], ["O", "2i", 0.4298, 0.6419, 0.6195], ["O", "2i", 0.4455, 0.0239, 0.6841]], "relaxed_in": "r²SCAN+rVV10", "starting_structure": "a calculated one from the Open Quantum Materials Database"}, "values": {"refractive_index_at_long_wavelengths": 1.62, "electronic_permittivity": 2.61, "refractive_index_at_589_nm": 1.63, "refractive_index_at_589_nm_by_polarisation": {"at 42° from c": 1.59, "at 28° from b": 1.63, "at 34° from a": 1.66}, "birefringence_at_long_wavelengths": 0.072, "birefringence_at_589_nm": 0.074, "abbe_number": 63, "onset_of_direct_absorption_at_1_per_μm_eV": 6.42, "onset_above_band_gap_eV": 0.4, "onset_of_direct_absorption_at_10_per_μm_eV": 7.1, "direct_absorption_at_589_nm_per_μm": 0, "efficiency_of_an_ideal_solar_cell_0.5_μm_thick_by_direct_absorption_percent": 0.0}, "ground_state": {"method": "r²SCAN+rVV10", "program": "dft", "energy_above_hull_meV_per_atom": 10, "magnetic_order": "none"}, "notes_on_the_results": {"notes": ["Every transition is moved up by 1.35 eV, which makes the least direct gap 6.06 eV, as in HSE06. The band gap in HSE06 is 6.02 eV, and without phonons nothing is absorbed between the two.", "The transition across r²SCAN+rVV10's least direct gap, at Γ, is forbidden or nearly so: its Kane energy 2|p|²/m is under 0.01 eV. The first transition at that point whose mean Kane energy is 1 eV or more lies 0.62 eV higher.", "Direct absorption that is under 1 per μm, but can still matter in a thick piece, begins at the least direct gap of 6.06 eV.", "Some polarisation reaches 1 per μm at 6.20 eV, and at 6.67 eV all of them do, a spread of 0.47 eV. The first polarisation lies at 44° from a and the last at 37° from b, 85° apart.", "Up to 13 eV, the mean ε₂, smoothed by 0.1 eV, has peaks of 1.7 at 8.4 eV and 3.2 at 11.2 eV."]}, "run_times": {"this_property": ["HSE06 single point with band energies (31 atoms, 20 k-points, bands at 6 k-points): 30 s on 16 vCPUs (Intel Xeon).", "r²SCAN+rVV10 single point with independent-particle optics (31 atoms, 60 k-points, 165 bands, k·p interpolation between the k-points): 43 s on 16 vCPUs (Intel Xeon).", "r²SCAN+rVV10 single point with independent-particle optics (31 atoms, 60 k-points, 1 k-point for the optics, 52 empty bands): 20 s on 16 vCPUs (Intel Xeon).", "Together these used 25 vCPU-minutes."]}}